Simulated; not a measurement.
{"formula": "KCuCdS2", "space_group": "P2/c", "property": "spin–orbit splittings at the band edges", "method": {"name": "r²SCAN with spin–orbit coupling", "program": "dft", "known_error": "In our tests on 11 semiconductors with no atom heavier than tellurium, r²SCAN's split-off energies were typically 5% under the measured ones (in Carrier and Wei, arXiv:cond-mat/0403409), while its gaps are usually too narrow, and its spin splittings have had only one test against measurement (Sakano et al., arXiv:1205.3005)."}, "notes": ["The bands, and so the gap, were made self-consistent with spin–orbit coupling, with no atom moved.", "The crystal has an inversion, which with time reversal keeps every level twofold, so no band's spins are split.", "Coordinates of k are in the reciprocal axes of the conventional cell.", "The remaining notes are on the crystal's structure and ground state.", "r²SCAN+rVV10 puts Cu's and Ag's filled d levels too high, so such a compound's gap is typically 0.6 to 1.1 eV too narrow, and can close."], "structure": {"cell": {"a": 7.078, "b": 5.045, "c": 6.978, "beta": 104.6}, "sites": [["K", "2e", 0, 0.2771, 0.25], ["Cu", "2b", 0.5, 0.5, 0], ["Cd", "2f", 0.5, 0.9886, 0.25], ["S", "4g", 0.2681, 0.2202, 0.9455]], "relaxed_in": "r²SCAN+rVV10", "starting_structure": "a calculated one from the Alexandria database"}, "values": {"r²SCAN_gap_without_the_coupling_eV": 2.45, "r²SCAN_gap_with_the_coupling_eV": 2.44, "valence_top_at": "zone-boundary point k = (0.5, 0.5, 0)", "conduction_bottom_at": "near k = (0, 0.04, 0)", "valence_spin_splitting_meV": 0, "valence_spin_splitting_coefficient_α_eV_Å": 0, "conduction_spin_splitting_meV": 0, "conduction_spin_splitting_coefficient_α_eV_Å": 0}, "ground_state": {"method": "r²SCAN+rVV10", "program": "dft", "energy_above_hull_meV_per_atom": 16, "magnetic_order": "none"}, "notes_on_the_results": {"notes": ["Without the coupling, neither edge is a threefold level that lies clear of the other bands, so no split-off energy is given."]}, "run_times": {"this_property": ["r²SCAN single point, 2 runs (10 atoms): 13 s (40 k-points) and 31 s (168 k-points) on 4 vCPUs (Intel Xeon).", "r²SCAN single point with band energies (10 atoms, 40 k-points, bands at 102 k-points): 6 s on 16 vCPUs (Intel Xeon).", "r²SCAN single point with band energies (10 atoms, 40 k-points, bands at 21 k-points): 18 s on 4 vCPUs (Intel Xeon).", "r²SCAN+SOC single point with band energies (10 atoms, 40 k-points, with a search for the band edges over many further k-points): 10 s on 16 vCPUs (Intel Xeon).", "Together these used 8.4 vCPU-minutes."]}}